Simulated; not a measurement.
{"material": "amorphous Si₅₀B₂₂Y₁₈Al₁₀ oxide", "nominal_atomic_percent": {"Al": 3.64, "B": 8.0, "O": 63.64, "Si": 18.18, "Y": 6.55}, "how_its_cells_were_made": "The learned potential PET-MAD-S 1.6 cooled 6 melts of about 99 atoms (starting temperature 4100 to 4400 K) at 110 to 120 K/ps, with its pressure corrected to DFT's, to 45% of their starting temperature, and then to 300 K in a few ps. VASP, in r²SCAN+rVV10 without spin, then relaxed each glass's atoms and volume at 0 K. Springs kept the hot anions from pairing. So fast a quench leaves more disorder than a real glass has, and the composition may really crystallise or unmix.", "cell": "Number 5 of 6. One cell's values scatter about the glass's.", "atoms_in_the_cell": {"Al": 4, "B": 8, "O": 63, "Si": 18, "Y": 6}, "structure": {"method": "A learned potential's quench, last relaxed in r²SCAN+rVV10 by our DFT code.", "cubic_cell_side_angstrom": 11.088, "positions_angstrom": {"Al": [[4.9, 11.04, 10.95], [5.15, 0.96, 2.86], [9.13, 4.45, 8.36], [10.91, 6.92, 2.25]], "B": [[5.71, 2.02, 5.26], [5.15, 7.11, 6.64], [7.48, 2.7, 3.55], [5.0, 10.18, 8.15], [10.43, 10.9, 0.87], [6.67, 9.69, 3.47], [1.37, 10.33, 4.41], [4.67, 9.6, 1.91]], "O": [[10.63, 3.43, 2.39], [7.35, 4.04, 3.16], [3.17, 10.97, 10.45], [5.65, 5.6, 10.25], [10.6, 3.98, 5.08], [5.71, 6.65, 7.8], [3.35, 9.34, 2.1], [5.74, 9.98, 7.02], [10.56, 0.88, 1.75], [6.54, 1.86, 2.35], [0.54, 10.52, 0.28], [5.52, 2.12, 6.61], [6.62, 0.61, 0.06], [9.36, 10.17, 0.57], [5.39, 10.2, 3.06], [5.95, 7.75, 5.71], [9.89, 10.58, 6.93], [7.4, 9.1, 2.54], [3.71, 3.97, 10.89], [2.09, 9.06, 4.43], [7.02, 9.94, 4.75], [3.81, 7.11, 6.42], [1.31, 5.03, 0.06], [11.0, 10.17, 4.35], [1.78, 3.55, 3.96], [5.55, 10.32, 9.36], [1.38, 0.65, 8.68], [1.41, 10.83, 5.98], [9.98, 4.58, 9.9], [10.58, 1.48, 5.41], [8.09, 8.71, 6.83], [7.46, 4.75, 8.5], [1.03, 2.67, 6.93], [3.17, 6.97, 3.3], [4.65, 1.54, 4.44], [6.21, 3.17, 11.08], [1.82, 2.52, 0.88], [5.24, 4.87, 1.74], [9.54, 3.0, 7.44], [6.82, 6.6, 2.85], [1.56, 9.17, 9.0], [6.9, 2.31, 4.77], [8.72, 2.04, 3.39], [5.14, 5.08, 4.34], [10.63, 6.73, 0.46], [0.36, 6.65, 9.17], [1.03, 8.21, 2.13], [7.84, 7.64, 0.53], [5.29, 9.48, 0.73], [4.91, 4.18, 8.23], [1.96, 0.28, 3.64], [1.33, 6.47, 6.62], [3.48, 3.65, 6.04], [4.25, 0.78, 1.41], [9.35, 7.35, 2.78], [9.2, 9.16, 9.15], [0.49, 5.7, 3.29], [9.85, 5.67, 7.33], [3.36, 2.0, 7.93], [10.73, 8.19, 7.21], [3.59, 10.19, 7.95], [1.61, 3.25, 9.44], [8.61, 2.33, 0.8]], "Si": [[11.06, 5.6, 10.44], [10.56, 2.87, 6.26], [9.44, 9.15, 7.56], [2.41, 10.54, 9.1], [1.79, 2.17, 8.3], [4.38, 3.09, 7.23], [7.02, 2.02, 0.76], [5.2, 4.44, 0.2], [9.63, 2.2, 2.09], [6.72, 9.09, 6.1], [10.84, 11.02, 5.72], [0.0, 6.59, 7.52], [7.91, 7.55, 2.14], [6.13, 5.14, 3.1], [2.4, 8.28, 2.97], [0.29, 4.15, 3.64], [2.14, 3.66, 10.94], [6.0, 5.31, 8.68]], "Y": [[7.49, 9.52, 10.77], [2.42, 1.88, 5.14], [3.09, 5.48, 4.82], [10.95, 8.67, 10.45], [2.03, 0.54, 1.42], [2.15, 8.52, 6.73]]}}, "density": {"method": "The volume that VASP's r²SCAN+rVV10 gave after the learned potential's quench.", "known_error": "It was 4% from the measured density (root mean square) in 45 oxide glasses and dense films.", "g_per_cm3": 2.73}, "thermal_conductivity": {"method": "Calculated by the harmonic theory of Allen and Feldman, in r²SCAN+rVV10 without spin, by our plane-wave PAW DFT code. That relaxed the cell's atoms again at its volume, to 0.003 eV/Å, and found its force constants by perturbation theory, at 500 eV and Γ. They were interpolated to 4×4×4 wavevectors, with the long-ranged forces of the Born charges. A mode's diffusivity sums its couplings to the others by the heat flux, and we gave that sum's delta function a Gaussian's standard deviation of 1.5 meV, which is four spacings of the lower half of the modes. The modes have Bose–Einstein statistics, and the structure is frozen at every temperature. Anharmonicity, the long free paths of sound waves, any electrons' heat and a film's interfaces are left out.", "known_error": "It usually reads low, and it failed its check on films. For about 55 bulk oxide glasses at room temperature, it gave a median 0.8 of the measured value, and 0.65 to 1.1 for eight in ten. About a quarter of those were measured as diffusivities, which we multiplied by our own heat capacities. For 19 oxide and nitride films the median was 0.8 too, but that range was 0.5 to 1.6, and it predicted the changes between one laboratory's films no better than assuming none. In–Zn and In–Ga–Zn oxides read 0.45 to 0.75, and no oxide of Hf or Zr could be checked. Other temperatures are nearly unchecked, and the cold values can be much lower still, as Si₃N₄'s was at 100 K.", "at_300_k_w_per_m_k": 0.801, "along_x_y_and_z_at_300_k_w_per_m_k": [0.903, 0.715, 0.786], "by_temperature_w_per_m_k": {"100 K": 0.427, "150 K": 0.574, "200 K": 0.675, "250 K": 0.747, "300 K": 0.801, "400 K": 0.875, "500 K": 0.922, "600 K": 0.953}}, "dielectric_response": {"method": "Perturbation theory in r²SCAN+rVV10 by our DFT code, on a shifted 2×2×2 mesh, with the ions' part from the harmonic modes at Γ. One soft mode can dominate that part in a cell.", "known_error": "These weren't themselves checked against measurements. In 356 oxide cells both constants were a median 2% above those of a method in VASP, whose static constant erred by about 25% against measured oxides. That one was 1.6 to 1.8 times too high for five of nine films with much La or Zr, and only 0.4 to 0.6 of the four highest measured constants, those of Nb₂O₅, SrTa₂O₆, LaLuO₃ and a bismuth borate.", "electronic_dielectric_constant": 2.45, "static_dielectric_constant": 5.62, "mean_born_charges_e": {"Al": 2.7, "B": 2.27, "O": -1.71, "Si": 3.21, "Y": 3.51}}, "run_times": ["r²SCAN+rVV10 relaxation, perturbation theory with a field and Allen–Feldman sums in our DFT code (99 atoms): 478 s on 16 vCPUs (AMD EPYC)."]}